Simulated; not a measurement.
{"formula": "Pt2AuAl", "space_group": "P4/mmm", "property": "Mössbauer parameters", "of": {"nucleus": "197Au"}, "method": {"name": "r²SCAN", "program": "dft", "known_error": "Those of linear gold(I) were 11 to 38% too small, and those of square-planar gold(III) up to 1.9 mm/s off, most of all where the measured one is near zero."}, "notes": ["Spin–orbit coupling is left out, which can move the gradients at and beside Pt and Au. In our tests it moved some heavy elements' by next to nothing, and Bi's in Bi₂Se₃ by over half."], "values": {"sites": {"Au": {"isomer_shift_mm_per_s": null, "quadrupole_splitting_mm_per_s": 0.12, "Vzz_1e21_V_per_m2": 1.11, "asymmetry": 0, "Vzz_axis": "along c"}}}, "structure": {"cell": {"a": 2.884, "c": 7.361}, "sites": [["Pt", "2g", 0, 0, 0.2849], ["Au", "1c", 0.5, 0.5, 0], ["Al", "1d", 0.5, 0.5, 0.5]], "relaxed_in": "r²SCAN", "starting_structure": "a calculated one from the Alexandria database"}, "ground_state": {"method": "r²SCAN", "program": "dft", "energy_above_hull_meV_per_atom": 22, "magnetic_order": "none"}, "notes_on_the_results": {"notes": ["The parameters are for atoms at rest. Velocities are for the γ ray of 77.3 keV. The splitting has the sign of eQVzz, for the ground level's tabulated quadrupole moment Q of +547 mb (Stone, IAEA, INDC(NDS)-0833, 2021).", "At Au the isomer shift comes out as −0.86 mm/s.", "At Au, a coarser mesh of k-points changes the quadrupole splitting by 0.02 mm/s.", "By Löwdin's projections in the DFT code, Au's d orbitals hold 9.75 electrons, and dxy + dx²−y² − (dxz + dyz)/2 − dz² is +0.02, with z along the axis of Vzz. These counts move charge from anions to cations, so they compare only between sites with like neighbours, and to about 0.03 electron. A positive imbalance makes Vzz more positive, but uneven p orbitals, which aren't counted, often outweigh it.", "The isomer shift is against a source in Pt, from the density at the nucleus by a straight line that is fitted to the measured shifts of 12 sites. It misses those by nearly a fifth of their range, so the shift isn't given as a value."]}, "run_times": {"this_property": ["r²SCAN single point with electric field gradients (4 atoms, 16,038 k-points): 70 s on 4 vCPUs (Intel Xeon).", "r²SCAN single point with electric field gradients on a coarser k-mesh as a check (4 atoms, 6,272 k-points): 46 s on 4 vCPUs (Intel Xeon).", "r²SCAN single point (4 atoms, 3,468 k-points): 20 s on 4 vCPUs (AMD EPYC).", "Together these used 9.1 vCPU-minutes."]}}